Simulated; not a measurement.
{"formula": "Sc4C2Bi", "space_group": "R-3m", "property": "relaxed structure and formation energy", "method": {"name": "r²SCAN", "program": "dft", "known_error": "On alloys and other crystals with few anions or none in our tests, it missed measured formation enthalpies by 0.05 eV per atom and volumes by 1.5% on average. Its competing phases and elements may have used any of our builds. Put on one zero, their energies agreed within 0.13 meV per atom in nine of ten, but about one magnetic run in fifty ended in another state."}, "notes": ["A learned potential took the relaxation's first steps, and DFT finished it. No distortion of lower symmetry was looked for, except any that an order of spins or orbitals brings, so the crystal may be unstable against one.", "The values with spin–orbit coupling rest on a further run, with no atom moved and the spins started along c. All the others leave it out.", "The hull is built from a list of measured and predicted phases of these elements, in the same method. Most of those were relaxed by a learned potential and then loosely by DFT, which in a few left the potential's cell as it was.", "In our tests the cohesive energies of 22 transition metals missed by 0.4 eV per atom on average, and a compound carries its elements' errors in proportion.", "Without spin–orbit coupling, which lowers free atoms of Tl, Pb, Bi and Po, the cohesive energy is too high.", "The states at the Fermi level are averaged over about 0.1 eV.", "A label such as Sc1 counts that element's sites, in the structure's order.", "The formation energy is relative to hcp Sc (ferromagnetic in r²SCAN, unlike the real metal; the moments lower that metal by about 40 meV per Sc atom), graphite and rhombohedral Bi.", "Our list of phases has no other structure of this formula, so none was compared."], "caution": "Some of these results are doubtful; see the notes after them.", "values": {"formation_energy_eV_per_atom": -0.673, "energy_above_hull_meV_per_atom": 61, "cohesive_energy_eV_per_atom": 5.48, "band_gap_eV": 0.0, "states_at_fermi_level_per_eV_per_atom": 0.3, "unenhanced_sommerfeld_coefficient_mJ_per_K2_per_mol_of_atoms": 0.7, "density_g_per_cm3": 5.28, "volume_Å3_per_atom": 18.54, "magnetic_order": "antiferromagnetic", "kind_of_order_is_decided_in_this_method": true, "net_moment_μB_per_formula_unit": 0.0, "formation_energy_with_spin_orbit_eV_per_atom": -0.664, "band_gap_with_spin_orbit_eV": 0.0, "states_at_fermi_level_with_spin_orbit_per_eV_per_atom": 0.3, "dimensions_of_bonding": 3, "is_polar": false, "nearest_neighbours_Å": {"Sc–C": 2.27, "Sc–Bi": 3.21}, "neighbours": {"Sc1": "3 C at 2.33 Å and 12 Sc (3 at 3.10, 6 at 3.40 and 3 at 3.66 Å)", "Sc2": "3 C at 2.27 Å, 9 Sc (3 at 3.10 and 6 at 3.40 Å) and 3 Bi at 3.21 Å", "C": "6 Sc (3 at 2.27 and 3 at 2.33 Å) [CSc₆ octahedron, angles 85 to 97°]", "Bi": "6 Sc at 3.21 Å and 6 Bi at 3.40 Å [cuboctahedron]"}, "lowest_mixture_of_other_formulas": [{"formula": "Sc4C3", "space_group": "I-43d", "share_of_atoms": 0.5, "formation_energy_eV_per_atom": -0.641, "structure_is_from": "the Materials Project"}, {"formula": "Sc4CBi2", "space_group": "I4/mmm", "share_of_atoms": 0.5, "formation_energy_eV_per_atom": -0.828, "structure_is_from": "OQMD"}], "energy_above_that_mixture_meV_per_atom": 61}, "structure": {"cell": {"a": 3.4, "c": 38.888}, "sites": [["Sc", "6c", 0, 0, 0.1269], ["Sc", "6c", 0, 0, 0.2682], ["C", "6c", 0, 0, 0.428], ["Bi", "3a", 0, 0, 0]], "relaxed_in": "r²SCAN", "before_relaxation": {"source": "a calculated one from the Alexandria database", "space_group": "R-3m", "cell": {"a": 3.395, "c": 39.46}, "sites": [["Sc", "6c", 0, 0, 0.1264], ["Sc", "6c", 0, 0, 0.2678], ["C", "6c", 0, 0, 0.4283], ["Bi", "3a", 0, 0, 0]]}}, "notes_on_the_results": {"notes": ["Through its 3 C, each Sc shares edges with 3 Sc, and corners with 9 Sc (Sc–C–Sc 94 to 178°). That count leaves out Bi.", "Only some starts reach its moments, and DFT often gives such a metal moments that the real one lacks, so this one's may not be real."]}, "run_times": {"relaxation_and_ground_state": ["The learned potential PET-MAD, first guess at the structure, which DFT may not use (7 atoms): 19 s on 4 vCPUs (Intel Xeon).", "r²SCAN single point, 12 runs: from 6 s (7 atoms, 289 k-points, light settings) to 31 s (7 atoms, 675 k-points, spin-polarised) on 4 vCPUs, summing to 3.7 min.", "r²SCAN single point, 2 runs (14 atoms, spin-polarised, light settings): 13 s (196 k-points) and 24 s (200 k-points) on 16 vCPUs (AMD EPYC).", "r²SCAN relaxation, 2 runs (7 atoms, 361 k-points, spin-polarised, 6 steps): 16 to 18 s each on 16 vCPUs (AMD EPYC).", "r²SCAN relaxation (7 atoms, 361 k-points, 6 steps): 18 s on 4 vCPUs (Intel Xeon).", "r²SCAN single point with band energies (7 atoms, 675 k-points, bands at 165 k-points, spin-polarised): 22 s on 16 vCPUs (AMD EPYC).", "r²SCAN single point with density of states (7 atoms, 169 k-points, 1,352-point k-mesh for the density of states, spin-polarised): 13 s on 16 vCPUs (AMD EPYC).", "r²SCAN+SOC single point with density of states (7 atoms, 169 k-points, 1,352-point k-mesh for the density of states): 26 s on 16 vCPUs (AMD EPYC).", "Together these used 53 vCPU-minutes."]}}